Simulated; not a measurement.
{"formula": "Ag2InGaTe2Se2", "space_group": "C2", "property": "relaxed structure and formation energy", "method": {"name": "r²SCAN+rVV10", "program": "dft", "known_error": "On compounds with a large volume per atom in our tests, it missed measured formation enthalpies by 0.06 eV per atom and volumes by 1.7% on average. Its competing phases and elements may have used one too. Put on one zero, their energies agreed within 0.13 meV per atom in nine of ten, but about one magnetic run in fifty ended in another state."}, "notes": ["The values with spin–orbit coupling rest on a further run, with no atom moved. All the others leave it out.", "The hull is built from a list of measured and predicted phases of these elements, in the same method. Most of those were relaxed by a learned potential and then loosely by DFT, which in a few left the potential's cell as it was.", "In our tests the cohesive energies of 22 transition metals missed by 0.4 eV per atom on average, and a compound carries its elements' errors in proportion.", "A label such as Ag1 counts that element's sites, in the structure's order.", "Our list of phases has no other structure of this formula, so none was compared.", "The relaxed crystal is itself among the listed phases, one from the Materials Project.", "r²SCAN+rVV10 puts Cu's and Ag's filled d levels too high, so such a compound's gap is typically 0.6 to 1.1 eV too narrow, and can close.", "With spin–orbit coupling a gap in r²SCAN+rVV10 is usually too narrow, so it needn't be nearer the real one than the gap without."], "caution": "Some of these results are doubtful; see the notes after them.", "structure": {"cell": {"a": 8.83, "b": 11.851, "c": 6.151, "beta": 134.28}, "sites": [["Ag", "2a", 0, 0, 0], ["Ag", "2b", 0, 0.7795, 0.5], ["In", "2a", 0, 0.5123, 0], ["Ga", "2b", 0, 0.2735, 0.5], ["Te", "4c", 0.2356, 0.1477, 0.4864], ["Se", "4c", 0.225, 0.3864, 0.9617]], "relaxed_in": "r²SCAN+rVV10", "before_relaxation": {"source": "a calculated one from the Materials Project", "space_group": "C2", "cell": {"a": 8.946, "b": 12.133, "c": 6.305, "beta": 134.75}, "sites": [["Ag", "2a", 0, 0, 0], ["Ag", "2b", 0, 0.7592, 0.5], ["In", "2a", 0, 0.4958, 0], ["Ga", "2b", 0, 0.2643, 0.5], ["Te", "4c", 0.2381, 0.1357, 0.4947], ["Se", "4c", 0.2314, 0.3744, 0.968]]}}, "values": {"formation_energy_eV_per_atom": -0.397, "energy_above_hull_meV_per_atom": 24, "cohesive_energy_eV_per_atom": 3.2, "band_gap_eV": 0.65, "gap_is_direct": true, "least_direct_gap_eV": 0.65, "density_g_per_cm3": 5.86, "volume_Å3_per_atom": 28.8, "magnetic_order": "none", "formation_energy_with_spin_orbit_eV_per_atom": -0.392, "band_gap_with_spin_orbit_eV": 0.51, "least_direct_gap_with_spin_orbit_eV": 0.51, "dimensions_of_bonding": 3, "is_polar": true, "nearest_neighbours_Å": {"Ga–Se": 2.43, "Ga–Te": 2.61, "In–Se": 2.62, "Ag–Se": 2.64}, "neighbours": {"Ag1": "2 Se at 2.64 Å and 2 Te at 2.77 Å [AgSe₂Te₂ tetrahedron, angles 101 to 119°]", "Ag2": "2 Se at 2.69 Å and 2 Te at 2.76 Å [AgSe₂Te₂ tetrahedron, angles 102 to 124°]", "In": "2 Se at 2.62 Å and 2 Te at 2.78 Å [InSe₂Te₂ tetrahedron]", "Ga": "2 Se at 2.43 Å and 2 Te at 2.61 Å [GaSe₂Te₂ tetrahedron, angles 107 to 113°]", "Te": "1 Ga at 2.61 Å, 2 Ag at 2.76 and 2.77 Å and 1 In at 2.78 Å", "Se": "1 Ga at 2.43 Å, 1 In at 2.62 Å and 2 Ag at 2.64 and 2.69 Å"}, "lowest_mixture_of_other_formulas": [{"formula": "AgGaSe2", "space_group": "I-42d", "share_of_atoms": 0.5, "formation_energy_eV_per_atom": -0.515, "structure_is_from": "the Materials Project"}, {"formula": "AgInTe2", "space_group": "I-42d", "share_of_atoms": 0.5, "formation_energy_eV_per_atom": -0.325, "structure_is_from": "the Materials Project"}], "energy_above_that_mixture_meV_per_atom": 24}, "notes_on_the_results": {"notes": ["DFT reaches this structure both by itself and after a learned potential has taken the relaxation's first steps. No distortion of lower symmetry was looked for, except any that an order of spins or orbitals brings, so the crystal may be unstable against one.", "With a gap as narrow as this crystal's, r²SCAN+rVV10 can put the wrong valley lowest, as it does in Ge.", "Through its 2 Te and 2 Se, each Ag shares corners with 4 Ag (Ag–Se/Te–Ag 98 to 112°), 4 In and 4 Ga. Through its 2 Te and 2 Se, In shares corners with 8 Ag and 4 Ga. Through its 2 Te and 2 Se, Ga shares corners with 8 Ag and 4 In.", "The formation energy is relative to fcc Ag, fcc In, α-Ga, trigonal Te and trigonal Se.", "No moments survive from a start with parallel spins.", "The band gap is direct, at Γ."]}, "run_times": {"relaxation_and_ground_state": ["The learned potential PET-MAD, first guess at the structure, which DFT may not use (8 atoms): 13 s on 4 vCPUs (AMD EPYC).", "r²SCAN+rVV10 single point, 6 runs (8 atoms): from 12 s (60 k-points) to 58 s (192 k-points) on 4 vCPUs (Intel Xeon), summing to 2.8 min.", "r²SCAN+rVV10 relaxation, 2 runs (8 atoms, 5 steps): 20 s (36 k-points) and 36 s (75 k-points) on 4 vCPUs (Intel Xeon 6975P-C).", "r²SCAN+rVV10 single point with band energies (8 atoms, 96 k-points, bands at 171 k-points): 18 s on 16 vCPUs (AMD EPYC).", "r²SCAN+rVV10 single point with band energies (8 atoms, 96 k-points, bands at 5 k-points): 21 s on 4 vCPUs (Intel Xeon).", "r²SCAN+rVV10+SOC single point with band energies, 2 runs (8 atoms, 60 k-points): 19 s (bands at 9 k-points) and 21 s (with a search for the band edges over many further k-points) on 16 vCPUs (AMD EPYC).", "Together these used 32 vCPU-minutes."]}}